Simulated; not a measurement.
{"formula": "BaSr2O3", "space_group": "P-3m1", "property": "point defect", "of": {"defect": "Ni on Sr's site"}, "method": {"name": "HSE06 supercell at one k-point, with the atoms held where r²SCAN left them after a search in PBEsol, and corrected for its size", "program": "VASP 6.6.1, with our DFT code for the band gap and the permittivities, and pydefect 0.10.1 for the correction", "known_error": "Twelve levels of V to Ni in five semiconductors, none an oxide or halide, lay 0.2 eV too near the valence band on average and up to 0.75."}, "notes": ["Charges from +2 to −2 were calculated, in a supercell of 54 atoms whose images lie 11.2 Å apart. There, at one mean-value k-point, away from Γ, VASP relaxed 29 defect structures with PBEsol, and then, with r²SCAN, the best at each charge that the defect held. A relaxation stops, often at its first step in the second functional, once it is predicted to gain under 4 meV more in the first or 8 meV in the second, and that gain is counted. One that runs out of steps may have up to 50 meV left. The size correction (after Kumagai and Oba) uses a static permittivity of 23 to 25 by axis.", "VASP then ran HSE06 on five of the defect's structures and on the perfect cell, with the atoms held. Those are the states that were stable in r²SCAN or might become so, with any other spin that lay lowest in PBEsol but that neither of the two could hold, and the hybrid hasn't tested any other charge. The valence-band top is the perfect cell's highest level, moved by r²SCAN's step from its k-point to the true top, and the gap of 4.2 eV is HSE06's by our DFT code.", "An electron that might trap itself beside it wasn't sought.", "The remaining notes are on the crystal's structure and ground state.", "The gap in r²SCAN is typically 20 to 30% too narrow, by our tests."], "caution": "Some of these results are doubtful; see the notes after them.", "structure": {"cell": {"a": 3.731, "c": 9.195}, "sites": [["Ba", "1a", 0, 0, 0], ["Sr", "2d", "1/3", "2/3", 0.3404], ["O", "1b", 0, 0, 0.5], ["O", "2d", "1/3", "2/3", 0.8189]], "relaxed_in": "r²SCAN", "starting_structure": "a calculated one from the Open Quantum Materials Database"}, "values": {"stable_charges": null, "transition_levels": null}, "ground_state": {"method": "r²SCAN", "program": "our DFT code", "energy_above_hull_meV_per_atom": 20, "magnetic_order": "none"}, "notes_on_the_results": {"notes": ["Its levels in HSE06 aren't settled, since not every run finished soundly.", "Counting from the valence-band top, the study from r²SCAN's energies, in the same gap, has (+1/0) at 0.97 eV; (0/−1) at 3.06 eV; (−1/−2) at 3.82 eV.", "These further numbers aren't settled. By HSE06's own states, at +1, 0, −1 and −2, (+1/0) lies 0.45 eV above the valence-band top, and (0/−1) lies 1.01 eV below the conduction-band bottom."]}, "run_times": {"this_property": ["Our DFT code, r²SCAN single point (6 atoms, 72 k-points): 3 s on 4 vCPUs (Intel Xeon 6975P-C).", "Our DFT code, HSE06 single point with band energies (6 atoms, 50 k-points, bands at 1 k-point): 14 s on 16 vCPUs (AMD EPYC).", "Our DFT code, r²SCAN single point with band energies (6 atoms, 243 k-points, bands at 4 k-points): 5 s on 4 vCPUs (Intel Xeon 6975P-C).", "Our DFT code, r²SCAN DFPT Γ-point phonons, permittivity and Born charges with their ground state (6 atoms, 72 k-points, further k-points of its own for the field's response): 23 s on 4 vCPUs (Intel Xeon Platinum 8488C).", "pydefect, finite-size charge corrections, 30 runs: 2 to 3 s each on 4 vCPUs, summing to 64 s.", "Its runs, timed or not, include those on the perfect crystal, and the semilocal search for the defect's structures."]}}